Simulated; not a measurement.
{"formula": "Tl3Mg2ZnF9", "space_group": "P-3m1", "property": "orbital make-up of the electronic states", "method": {"name": "r²SCAN, with Löwdin's projections of the states", "program": "our DFT code", "known_error": "In our tests on 61 crystals, our DFT code and VASP agreed within 0.05 eV on a centre and 1 point on a share nine times in ten, but another choice of orbitals often changes a share by 10 to 60% of itself, and typically moves a centre by 0.1 eV, or by 0.3 for an early metal's d and 0.7 for a metal's p."}, "notes": ["Our DFT code projects the states on free atoms' orbitals, made orthogonal by Löwdin's method, and our own script averages over energy, so counts and shares are approximate.", "A shell's centre is the mean energy of the middle 80% of its filled states, over all its element's atoms, and its marks are the means around their 10% and 90% points. Its count includes its share of the bonds, so a formally empty shell has one too.", "What a shell has below the lowest energy that is counted, as in the 2s bands of N, O and F, is left out, so its count can be short.", "In our tests against measurement (in arXiv:1505.05245 and arXiv:2007.11150), r²SCAN put the d states of Zn and Cd 1.6 to 3.2 eV too high.", "Energies are from the valence-band top, and states are counted down to −12 eV, or −17 for Tl 6s and Zn 3d. A shell may have gaps between its marks, so its centre is a mean and needn't be a level. Weight in a distant band can pull a mark far out, and the centre too.", "The shares of the highest filled and the lowest empty state are means over any states that are degenerate with them. Those within 0.3 eV can differ, since a flatter band nearby can outweigh that state.", "The rest of the states lies in shells that aren't named, such as most elements' outer s, or in no orbital, as between the atoms. Most metals' empty p shells aren't projected on, so their neighbours' counts and shares take in part of that weight.", "These states are calculated without spin–orbit coupling, which would split Tl 6p.", "The remaining notes are on the crystal's structure and ground state.", "Without spin–orbit coupling, the gap in r²SCAN of a halide of Tl or Pb is typically about 10% too narrow.", "With spin–orbit coupling a gap in r²SCAN is usually too narrow, so it needn't be nearer the real one than the gap without."], "structure": {"cell": {"a": 5.788, "c": 7.091}, "sites": [["Tl", "1a", 0, 0, 0], ["Tl", "2d", "1/3", "2/3", 0.3365], ["Mg", "2d", "1/3", "2/3", 0.8371], ["Zn", "1b", 0, 0, 0.5], ["F", "3e", 0.5, 0, 0], ["F", "6i", 0.1684, 0.8316, 0.6692]], "relaxed_in": "r²SCAN", "starting_structure": "a calculated one from the Alexandria database"}, "values": {"filled_shells": {"Tl 6s": {"electrons_per_atom": 1.9, "centre_eV": -1.88, "lower_mark_eV": -5.1, "upper_mark_eV": -0.1}, "Tl 6p": {"electrons_per_atom": 0.5, "centre_eV": -3.64, "lower_mark_eV": -4.9, "upper_mark_eV": -1.9}, "Zn 3d": {"electrons_per_atom": 10.0, "centre_eV": -4.13, "lower_mark_eV": -5.4, "upper_mark_eV": -2.0}, "F 2p": {"electrons_per_atom": 5.7, "centre_eV": -3.26, "lower_mark_eV": -5.1, "upper_mark_eV": -1.9}}, "shares_within_0.3_eV_of_the_valence_band_top_percent": {"Tl 6s": 60, "F 2p": 38, "Tl 6p": 1, "the rest": 1}, "shares_within_0.3_eV_of_the_conduction_band_bottom_percent": {"Tl 6p": 71, "F 2p": 9, "Tl 6s": 1, "the rest": 19}, "shares_of_the_highest_filled_state_percent": {"Tl 6s": 65, "F 2p": 35}, "shares_of_the_lowest_empty_state_percent": {"Tl 6p": 73, "F 2p": 7, "the rest": 19}}, "ground_state": {"method": "r²SCAN", "program": "our DFT code", "energy_above_hull_meV_per_atom": 1, "magnetic_order": "none"}, "run_times": {"this_property": ["Our DFT code, r²SCAN single point with density of states (15 atoms, 100 k-points, 968-point k-mesh for the density of states): 15 s on 16 vCPUs (Intel Xeon)."]}}